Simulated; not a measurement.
{"formula": "Zn2VN3", "space_group": "Cmc2_1", "property": "Seebeck coefficient against doping and temperature", "of": {"carriers": "electrons"}, "method": {"name": "Boltzmann equation at a constant relaxation time, on HSE06's bands with spin–orbit coupling, as our own script fitted them to its levels and r²SCAN's", "program": "The DFT code and BoltzTraP2 26.3.1", "known_error": "In our only tests with gaps over 1 eV in r²SCAN, on three oxides and TiCoSb, whose gaps reach 2.2 eV, it fell short of all 14 measured coefficients, typically by a third."}, "notes": ["BoltzTraP2 interpolated the bands from 231 k-points that symmetry leaves distinct, and misses further points near the edges by about 1 meV.", "Each mass is that of one parabolic band with as many electrons and the same conductivity or Seebeck coefficient.", "The values without an axis are for grains of all orientations side by side.", "While one sign of carrier conducts, the coefficient depends on how the relaxation time changes with energy, and not on its length. The second set of values has scattering in proportion to the density of states, which in doped crystals missed measurements by more, nearly always falling short, and sometimes had the wrong sign.", "The highest power factor is sought among the dopings of 10¹⁷ to 10²¹ per cm³ that give the coefficient the carriers' own sign, and leave the Fermi level within 0.5 eV of the gap.", "Doping only moves the Fermi level in the static crystal's bands, which is crude at 10²¹ per cm³. Phonon drag and polarons are left out, and whether the crystal can be so doped or so heated isn't calculated.", "The remaining notes are on the crystal's structure and ground state.", "The gap in r²SCAN is typically 20 to 30% too narrow, by our tests."], "structure": {"cell": {"a": 9.475, "b": 5.555, "c": 5.225}, "sites": [["Zn", "8b", 0.1665, 0.1642, 0], ["V", "4a", 0, 0.337, 0.4885], ["N", "4a", 0, 0.3548, 0.8453], ["N", "8b", 0.1524, 0.1803, 0.3869]], "relaxed_in": "r²SCAN", "starting_structure": "a calculated one from the Materials Project"}, "values": {"net_doping_per_cm3": [1e+18, 1e+19, 1e+20, 1e+21], "seebeck_coefficient_microvolt_per_K": {"300 K": [-465, -271, -105, -29], "600 K": [-559, -362, -178, -60], "900 K": [-620, -422, -233, -93]}, "seebeck_coefficient_with_scattering_by_density_of_states_microvolt_per_K": {"300 K": [-412, -220, -67, 11], "600 K": [-501, -304, -123, 10], "900 K": [-553, -355, -165, -7]}, "seebeck_coefficient_by_axis_microvolt_per_K": {"a": {"300 K": [-461, -267, -101, -15], "600 K": [-551, -354, -168, -35], "900 K": [-604, -406, -215, -62]}, "b": {"300 K": [-466, -271, -105, -26], "600 K": [-558, -362, -177, -50], "900 K": [-616, -418, -228, -79]}, "c": {"300 K": [-467, -273, -108, -36], "600 K": [-565, -368, -185, -74], "900 K": [-631, -434, -245, -110]}}, "conductivity_over_relaxation_time_1e18_per_ohm_m_s": {"300 K": [0.034, 0.34, 3.2, 22], "600 K": [0.031, 0.31, 3.0, 20], "900 K": [0.028, 0.27, 2.6, 18]}, "conductivity_over_relaxation_time_by_axis_1e18_per_ohm_m_s": {"a": {"300 K": [0.029, 0.29, 2.6, 14], "600 K": [0.025, 0.25, 2.3, 13], "900 K": [0.021, 0.21, 1.9, 11]}, "b": {"300 K": [0.028, 0.28, 2.6, 18], "600 K": [0.026, 0.26, 2.4, 16], "900 K": [0.022, 0.22, 2.1, 14]}, "c": {"300 K": [0.046, 0.45, 4.4, 34], "600 K": [0.043, 0.43, 4.2, 32], "900 K": [0.039, 0.39, 3.8, 29]}}, "fermi_level_above_the_conduction_band_bottom_eV": {"300 K": [-0.08, -0.01, 0.09, 0.35], "600 K": [-0.21, -0.09, 0.06, 0.33], "900 K": [-0.37, -0.19, 0.01, 0.29]}, "conductivity_mass_in_electron_masses": {"300 K": [0.82, 0.83, 0.88, 1.3], "600 K": [0.9, 0.9, 0.94, 1.4], "900 K": [1.0, 1.0, 1.1, 1.6]}, "seebeck_mass_in_electron_masses": {"300 K": [0.8, 0.8, 0.83, 0.96], "600 K": [0.83, 0.84, 0.85, 1.0], "900 K": [0.89, 0.89, 0.91, 1.1]}, "highest_power_factor_over_relaxation_time_1e10_W_per_m_K2_s": {"300 K": 3.7, "600 K": 9.9, "900 K": 17}, "doping_at_that_power_factor_per_cm3": {"300 K": 7e+19, "600 K": 2e+20, "900 K": 4e+20}, "seebeck_coefficient_at_that_power_factor_microvolt_per_K": {"300 K": -130, "600 K": -137, "900 K": -144}, "gap_of_these_bands_eV": 2.34}, "ground_state": {"method": "r²SCAN", "program": "dft", "energy_above_hull_meV_per_atom": 0, "magnetic_order": "none"}, "notes_on_the_results": {"notes": ["The bands are r²SCAN's, corrected by a fit to HSE06's own levels at 42 k-points. Near the edges the fit misses a point that is left out of it by about 4 meV, on average.", "The bands have a gap of 2.34 eV, against a gap of 1.46 eV in r²SCAN with spin–orbit coupling.", "Within 0.3 eV of their bottom, the conduction bands have minima at the zone-boundary point k = (1, 0, 0) (one valley). Here k is in the reciprocal axes of the conventional cell. Valleys with a barrier of under 15 meV between them count as one."]}, "run_times": {"this_property": ["r²SCAN+SOC single point with band energies, 6 runs (12 atoms, 72 k-points): from 8 s (bands at 29 k-points) to 34 s (bands at 58 k-points) on 16 vCPUs, summing to 1.8 min.", "Gaussian-process model of a hybrid's correction to the bands, 3 runs: 2 to 4 s each on 4 vCPUs (Intel Xeon), summing to 8 s.", "HSE06+SOC single point with band energies, 2 runs (12 atoms, 36 k-points, light settings): 66 s (bands at 12 k-points) and 2.7 min (bands at 18 k-points) on 16 vCPUs.", "BoltzTraP2, band interpolation and Boltzmann transport (12 atoms, 20 bands, 231 irreducible k-points): 15 s on 4 vCPUs (Intel Xeon).", "BoltzTraP2, band interpolation and search for valleys (12 atoms, 20 bands, 231 irreducible k-points): 5 s on 4 vCPUs (Intel Xeon).", "Together these used 92 vCPU-minutes."]}}